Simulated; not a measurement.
{"formula": "Cs2SnI6", "space_group": "Fm-3m", "property": "an insulator's gap by self-consistent GW, the same whatever the starting functional", "method": {"name": "QSGW, starting from the crystal as relaxed in r²SCAN+rVV10", "program": "VASP 6.6.1; our DFT code", "as_run": ["QSGW, by VASP on top of our DFT code's G₀W₀, on the structure that r²SCAN+rVV10 relaxed in our DFT code, without spin–orbit coupling or phonons. Starting from HSE06, the levels and orbitals are iterated in both G and the screening."], "by_quantity": ["band gap, least direct gap: QSGW"], "in_general": "Quasiparticle self-consistent GW iterates the levels and orbitals until they reproduce themselves, so it doesn't depend on the starting functional. Its screening lacks the attraction between electrons and holes and is too weak, so its gaps were 0.55 eV wider than measured ones on average over 154 crystals (Großmann and colleagues, 2025). Spin–orbit coupling and phonons, which both narrow gaps, are left out. Our DFT code calculates the first step and VASP the further cycles. Our own scripts extrapolate the first step in plane waves and k-points, add the cycles' change, corrected for their coarse mesh, and interpolate onto denser bands."}, "notes": ["QSGW, by VASP on top of our DFT code's G₀W₀, on the structure that r²SCAN+rVV10 relaxed in our DFT code, without spin–orbit coupling or phonons. Starting from HSE06, the levels and orbitals are iterated in both G and the screening."], "structure": {"cell": {"a": 11.613}, "sites": [["Cs", "8c", 0.25, 0.25, 0.25], ["Sn", "4a", 0, 0, 0], ["I", "24e", 0.2474, 0, 0]], "relaxed_in": "r²SCAN+rVV10", "starting_structure": "a measured one from the Crystallography Open Database"}, "values": {"band_gap_by_QSGW_in_eV": 2.06, "least_direct_gap_by_QSGW_in_eV": 2.06}, "notes_on_the_results": {"notes": ["Band gap by QSGW: 2.06 eV, direct, at Γ. Other k-points, in another valley or along a flat band, lie so near an edge in energy that whether the gap is direct is too close to tell. Taken at face value, the valence band is 0.02 eV lower at X than at Γ.", "Between the two edge states HSE06 gives a gap of 0.78 eV, one step of GW from it gives 1.77 and QSGW gives 2.06.", "Spin–orbit coupling narrows r²SCAN's gap by 0.09 eV, which isn't included."], "on_the_method": {"caveats": ["The numerical error is about ±0.11 eV, its largest part from the first step's extrapolations."], "uncertainty_of_the_calculation": {"band gap": "0.11 eV"}}}, "run_times": {"this_calculation": ["Our DFT code, G₀W₀@HSE06 quasiparticle energies with their ground state, 2 runs (9 atoms, 956 bands, 100 eV screening cutoff): 25 s (1 k-point) and 1.7 min (16 k-points) on 4 vCPUs (Intel Xeon).", "Our DFT code, G₀W₀@HSE06 quasiparticle energies with their ground state, 4 runs (9 atoms): from 31 s (1 k-point, 1,028 bands, 105 eV screening cutoff) to 72 s (1 k-point, 3,799 bands, 260 eV screening cutoff) on 16 vCPUs, summing to 3.3 min.", "Our DFT code, r²SCAN+rVV10 single point with band energies (9 atoms, 4×4×4 k-mesh, bands at 4 k-points): 8 s on 4 vCPUs (Intel Xeon).", "Our DFT code, r²SCAN single point, 2 runs (9 atoms): 6 s (3×3×3 k-mesh) and 17 s (5×5×5 k-mesh) on 4 vCPUs (Intel Xeon).", "Our DFT code, r²SCAN single point with band energies, 3 runs (9 atoms, 4×4×4 k-mesh): from 7 s (bands at 2 k-points) to 14 s (bands at 32 k-points) on 4 vCPUs (Intel Xeon), summing to 34 s.", "Our DFT code, r²SCAN+SOC single point with band energies, 2 runs (9 atoms, 4×4×4 k-mesh): 16 s (bands at 9 k-points) and 29 s (with a search for the band edges over many further k-points) on 16 vCPUs (Intel Xeon)."]}}